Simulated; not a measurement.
{"formula": "La4Si2O7Se3", "space_group": "I4_1/amd", "property": "point defect", "of": {"defect": "O vacancy", "site": ["O", "16h", 0, 0.0274, 0.1698]}, "method": {"name": "HSE06 supercell at one k-point, with the atoms held where r²SCAN left them after a search in PBEsol, and corrected for its size", "program": "VASP 6.6.1, with our DFT code for the band gap and the permittivities, and pydefect 0.10.1 for the correction", "known_error": "Seven anion vacancies' levels were 0.5 eV from measured ones on average."}, "notes": ["The remaining notes are on the crystal's structure and ground state.", "The gap in r²SCAN is typically 20 to 30% too narrow, by our tests."], "caution": "Some of these results are doubtful; see the notes after them.", "values": {"host_band_gap_eV": 3.33, "stable_charges": [2, 0], "further_charges_may_be_stable": true, "transition_levels": [{"charges": "+2/0", "above_valence_band_eV": 1.45, "below_conduction_band_eV": 1.87}]}, "structure": {"origin_choice": 2, "cell": {"a": 12.307, "c": 14.75}, "sites": [["La", "16g", 0.1719, 0.4219, 0.875], ["La", "16h", 0, 0.0094, 0.3343], ["Si", "16h", 0, 0.1266, 0.0944], ["O", "8e", 0, 0.25, 0.1376], ["O", "16h", 0, 0.0274, 0.1698], ["O", "32i", 0.1155, 0.1098, 0.0421], ["Se", "4a", 0, 0.75, 0.125], ["Se", "4b", 0, 0.25, 0.375], ["Se", "16f", 0.3529, 0, 0]], "relaxed_in": "r²SCAN", "starting_structure": "a calculated one from the Materials Project"}, "ground_state": {"method": "r²SCAN", "program": "our DFT code", "energy_above_hull_meV_per_atom": 0, "magnetic_order": "none"}, "notes_on_the_results": {"notes": ["Charges from +2 to 0 were calculated, in a supercell of 64 atoms whose images lie 11.4 Å apart. There, at one mean-value k-point, away from Γ, VASP relaxed eight defect structures with PBEsol, and then, with r²SCAN, the best at each charge that the defect held. A relaxation stops, often at its first step in the second functional, once it is predicted to gain under 4 meV more in the first or 8 meV in the second, and that gain is counted. One that runs out of steps may have up to 50 meV left. The size correction (after Kumagai and Oba) uses a static permittivity of 17.6 to 18.1 by axis. Of three sites it is on the one that is lowest at a charge of +2, by 0.28 and 2.33 eV in PBEsol. Its other charges were started only there, and on another site its levels may differ.", "VASP then ran HSE06 on three of the defect's structures and on the perfect cell, with the atoms held. Those are the states that were stable in r²SCAN or might become so, and the hybrid hasn't tested any other charge. The valence-band top is the perfect cell's highest level, moved by r²SCAN's step from its k-point to the true top, and the gap of 3.3 eV is HSE06's by our DFT code.", "As the Fermi level rises through the gap, the defect's charge goes from +2 to 0. (+2/0) lies 1.45 eV above the valence-band top and 1.87 eV below the conduction-band bottom. It takes more than one electron at once (negative U), and there the charge +1 lies 0.40 eV higher. No negative state was found to be stable in the gap.", "Counting from the valence-band top, the study from r²SCAN's energies, in the same gap, has (+2/0) at 1.35 eV.", "At a charge of +2, its nearest Si (at first 1.65 Å away) moves about 0.9 Å outwards. At a charge of 0, its nearest Si (at first 1.65 Å away) moves about 0.2 Å inwards.", "Much of the conduction-band bottom lies on La, whose 4f levels r²SCAN misplaces, so the defect's levels are less sure than usual. No run was made at a negative charge, since the search stops where PBEsol shows no level of the defect's own for more electrons, so such a state isn't ruled out.", "HSE06 often makes so wide a gap too narrow, by a few tenths of an eV or, in the widest, by over 2 eV, so levels may lie further from one edge or both than is given, and one just inside the true gap may be missed."]}, "run_times": {"this_property": ["Our DFT code, r²SCAN single point (64 atoms, 2×2×2 k-mesh): 23 s on 4 vCPUs (AMD EPYC).", "Our DFT code, HSE06 single point with band energies (64 atoms, 2×2×2 k-mesh, bands at 1 k-point): 14 min on 32 vCPUs (AMD EPYC).", "Our DFT code, r²SCAN single point with band energies (64 atoms, 16 k-points, bands at 4 k-points): 23 s on 16 vCPUs (AMD EPYC).", "Our DFT code, r²SCAN DFPT Γ-point phonons, permittivity and Born charges with their ground state (64 atoms, 16 k-points, further k-points of its own for the field's response): 5.2 min on 16 vCPUs (AMD EPYC).", "pydefect, finite-size charge corrections, 10 runs: 2 to 3 s each on 4 vCPUs (AMD EPYC), summing to 25 s.", "Its runs, timed or not, include those on the perfect crystal, and the semilocal search for the defect's structures."]}}